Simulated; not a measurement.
{"formula": "Ti5PdZn2", "space_group": "I4/mmm", "property": "plasma frequency and Fermi velocity", "method": {"name": "r²SCAN", "program": "The DFT code and BoltzTraP2 26.3.1", "known_error": "In our tests on 28 metals, its plasma frequencies missed the measured ones by 13% in the median and were mostly too high, most of all in the magnets Fe and FeSn, at 1.7 and 2.6 times the measured."}, "notes": ["BoltzTraP2 interpolated the bands from 387 irreducible k-points. The sums over the Fermi surface are at 300 K, without spin–orbit coupling. The plasma frequency is Drude's, unscreened. All electrons are taken to have one mean free path λ, which isn't calculated. Correlations that make electrons heavier are left out.", "These are the figures of the magnetic order that is given, and can change much with that order.", "The remaining notes are on the crystal's structure and ground state.", "r²SCAN can give a metal moments that are too large, or that the real one lacks, and can choose the wrong order."], "values": {"plasma_frequency_eV": 3.08, "rms_fermi_velocity_1e5_m_per_s": 2.52, "resistivity_times_mean_free_path_1e-16_ohm_m2": 14.3, "lowest_plasma_frequency_eV": 0.9, "highest_plasma_frequency_eV": 3.72, "resistivity_times_mean_free_path_along_best_axis_1e-16_ohm_m2": 9.88, "resistivity_times_mean_free_path_along_worst_axis_1e-16_ohm_m2": 138}, "structure": {"cell": {"a": 3.89, "c": 16.813}, "sites": [["Ti", "2a", 0, 0, 0], ["Ti", "8g", 0, 0.5, 0.131], ["Pd", "2b", 0, 0, 0.5], ["Zn", "4e", 0, 0, 0.2512]], "relaxed_in": "r²SCAN", "starting_structure": "a calculated one from the Alexandria database"}, "ground_state": {"method": "r²SCAN", "program": "dft", "energy_above_hull_meV_per_atom": 78, "magnetic_order": "antiferromagnetic"}, "notes_on_the_results": {"notes": ["The plasma frequency is 3.72 eV in the ab plane and 0.90 along c, with a root mean square of 3.08. On their own k-mesh, these sums have 0.91 states per eV and atom at the Fermi level.", "The resistivity times λ is 9.88 × 10⁻¹⁶ Ω m² in the ab plane and 138 along c, with a harmonic mean of 14.3."]}, "run_times": {"this_property": ["r²SCAN single point with band energies, 5 runs (8 atoms, 1,152 k-points, spin-polarised): from 13 s (bands at 65 k-points) to 50 s (bands at 320 k-points) on 16 vCPUs, summing to 2.5 min.", "BoltzTraP2, band interpolation and Boltzmann transport, 3 runs (8 atoms, 14 bands): from 6 s (65 irreducible k-points) to 6 s (387 irreducible k-points) on 4 vCPUs (AMD EPYC), summing to 18 s.", "Together these used 41 vCPU-minutes."]}}